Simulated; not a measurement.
{"formula": "RbCuCl3", "space_group": "C2/c", "property": "spontaneous polarisation and its reversal", "method": {"name": "the symmetry of the structure as r²SCAN relaxed it, within 0.03 Å", "program": "dft", "known_error": "A shallow polar well can be lost in this method, as that of SbSI, a real ferroelectric, was in our tests."}, "notes": ["The remaining notes are on the crystal's structure and ground state.", "A measured crystal that otherwise matches it is reported with a distortion to a lower symmetry, which the calculated one lacks.", "A real form can lie above another if it is made at high pressure or temperature. DFT can also misrank two forms, as r²SCAN puts rutile above anatase, and hcp Co above bcc.", "r²SCAN can choose the wrong magnetic order, or give one to a crystal that really has none."], "caution": "The crystal's structure or ground state is in some doubt; see the notes after the results.", "structure": {"cell": {"a": 12.109, "b": 6.925, "c": 12.366, "beta": 91.57}, "sites": [["Rb", "8f", 0.1667, 0.4758, 0.3729], ["Cu", "4a", 0, 0, 0], ["Cu", "4e", 0, 0.9505, 0.25], ["Cl", "8f", 0.0729, 0.1923, 0.1403], ["Cl", "8f", 0.0844, 0.2793, 0.6474], ["Cl", "8f", 0.1621, 0.0207, 0.9111]], "relaxed_in": "r²SCAN", "starting_structure": "a measured one from the Crystallography Open Database"}, "values": {"spontaneous_polarisation_μC_per_cm2": 0}, "ground_state": {"method": "r²SCAN", "program": "dft", "energy_above_hull_meV_per_atom": 9, "magnetic_order": "antiferromagnetic"}, "notes_on_the_results": {"notes": ["The polar starting structure relaxes into one that isn't polar, and so has nothing to reverse.", "The remaining notes are on the crystal's structure and ground state.", "The crystal's relaxation began in space group C2 with 20 atoms in the primitive cell, and ended within 0.03 Å of the higher symmetry of space group C2/c.", "The crystal lies 9 meV per atom above another structure of this formula, one from the Materials Project in space group I4/mcm.", "Without a U, the gap in r²SCAN of a compound with moments on an open d shell can be several times too narrow."]}}